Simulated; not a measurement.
{"formula": "Ge3AsP2", "space_group": "C2/m", "property": "dielectric response", "method": {"name": "r²SCAN perturbation theory for the field, and r²SCAN+rVV10 finite displacements for the vibrations, at 0 K", "program": "dft", "known_error": "In our tests against measurements, in r²SCAN, electronic permittivities of main-group and closed-shell compounds were typically 4% too high (65 crystals), and static ones under 20 were 4% off (85, mostly measured at room temperature)."}, "notes": ["In our tests on crystals that have gaps under 1.5 eV and no Pb or Bi, the electronic permittivity was up to 40% off.", "The indices and the reflectance, at normal incidence, hold well below the gap and above the vibrations, and the polarisability is by Clausius and Mossotti's relation. A single permittivity is a mean over directions, and the single index and the reflectance follow from the mean electronic permittivity. The principal indices are listed lowest first, and the birefringence is their spread.", "Tensors have x along a and y in the plane of a and b, and a Born tensor is that of the atom at its site's listed position, with a row for each direction of the field. An element's sites are numbered in the structure's order.", "The listed frequencies are harmonic, at Γ and transverse, with each degenerate set given once. Stability away from Γ wasn't calculated."], "caution": "Some of these results are doubtful; see the notes after them.", "values": {"static_permittivity": 12.4, "electronic_permittivity": 11.5, "ionic_permittivity": 0.94, "refractive_index": 3.39, "principal_refractive_indices": [3.231, 3.459, 3.474], "birefringence": 0.243, "reflectance_below_the_gap": 0.296, "electronic_polarisability_Å3_per_formula_unit": 24.8, "static_permittivity_tensor": [[11.4, 0, 1.2], [0, 13.2, 0], [1.2, 0, 12.6]], "electronic_permittivity_tensor": [[11.0, 0, 0.7], [0, 12.1, 0], [0.7, 0, 11.4]], "born_charges_e": [{"site": "Ge1", "mean": 1.22, "tensor": [[0.66, 0, 0.51], [0, 1.53, 0], [0.76, 0, 1.47]]}, {"site": "Ge2", "mean": 1.31, "tensor": [[0.98, 0, 0.55], [0, 1.84, 0], [0.47, 0, 1.11]]}, {"site": "Ge3", "mean": 1.04, "tensor": [[0.36, 0, 0.29], [0, 1.56, 0], [0.32, 0, 1.19]]}, {"site": "As", "mean": -0.97, "tensor": [[-0.33, 0, -0.35], [0, -1.52, 0], [-0.29, 0, -1.04]]}, {"site": "P1", "mean": -1.16, "tensor": [[-0.64, 0, -0.62], [0, -1.83, 0], [-0.62, 0, -1.01]]}, {"site": "P2", "mean": -1.44, "tensor": [[-1.02, 0, -0.38], [0, -1.58, 0], [-0.66, 0, -1.71]]}], "infrared_active_frequencies_cm-1": [69, 94, 109, 141, 170, 210, 227, 257, 273, 326, 337, 340, 352, 357, 374], "permittivity_that_each_adds": [0.04, 0.0, 0.0, 0.1, 0.04, 0.06, 0.03, 0.09, 0.0, 0.08, 0.07, 0.05, 0.22, 0.06, 0.09], "other_optical_frequencies_cm-1": [64, 69, 84, 92, 111, 121, 128, 187, 206, 257, 264, 279, 338, 339, 355, 357, 365, 375], "highest_polar_longitudinal_frequency_cm-1": 380}, "structure": {"cell": {"a": 15.792, "b": 3.677, "c": 9.457, "beta": 103.54}, "sites": [["Ge", "4i", 0.0686, 0, 0.0932], ["Ge", "4i", 0.2584, 0, 0.7122], ["Ge", "4i", 0.3699, 0, 0.5701], ["As", "4i", 0.032, 0, 0.3353], ["P", "4i", 0.3371, 0, 0.3158], ["P", "4i", 0.346, 0, 0.9484]], "relaxed_in": "r²SCAN+rVV10", "starting_structure": "a calculated one, made by putting other elements into a structure from the Materials Project or the Crystallography Open Database and relaxing it with the learned potential PET-OMat"}, "ground_state": {"method": "r²SCAN+rVV10", "program": "dft", "energy_above_hull_meV_per_atom": 1, "magnetic_order": "none"}, "notes_on_the_results": {"notes": ["Light that passes straight through the layers has indices of 3.457 and 3.474, which differ by 0.016. The least direct gap is only 0.87 eV in r²SCAN+rVV10, whose gaps are usually too narrow, so the electronic permittivity and the figures that grow with it may be too large. In our tests r²SCAN's ε∞ was 7% above measurement in GaAs, but 29% in Cu₂O, whose band edge has d states.", "For a field straight across the layers the static permittivity is 10.7. Of the 0.94 that the ions add to the mean permittivity, 0.22 comes from the vibration at 352 cm⁻¹ (kinetic energy 73% P and 27% Ge), 0.10 from that at 141 cm⁻¹ (71% Ge and 24% As) and 0.09 from that at 374 cm⁻¹ (63% P and 37% Ge). The polar vibrations' mean frequency, weighted by what each adds and taken over inverse squares, is 247 cm⁻¹. That leaves out those under 109 cm⁻¹, which together add only 0.05.", "The lowest optical vibration's kinetic energy is 63% Ge, 26% As and 11% P, and the highest one's 69% P and 31% Ge.", "The structure's symmetry forbids piezoelectricity.", "The remaining notes are on the crystal's structure and ground state.", "At its size, the gap in r²SCAN+rVV10 is typically 20 to 40% too narrow, by our tests, and can be under half the real one."]}, "run_times": {"this_property": ["r²SCAN+rVV10 finite-difference Γ-point phonons with their ground state (12 atoms, 108 k-points): 2.0 min on 16 vCPUs (AMD EPYC).", "r²SCAN DFPT permittivity and Born charges with their ground state (12 atoms, 108 k-points, 525-point k-mesh for the density and further k-points of its own for the field's response): 3.0 min on 16 vCPUs (AMD EPYC).", "Together these used 81 vCPU-minutes."]}}